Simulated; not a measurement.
{"formula": "LaNbO4", "space_group": "Cmc2_1", "property": "spontaneous polarisation and its reversal", "method": {"name": "r²SCAN, by the Berry phase along a path from a relaxed non-polar structure, at 0 K", "program": "The DFT code, with our own scripts for that structure, the path, the branch and the barrier", "known_error": "In our tests on 22 ferroelectric phases, the polarisation at 0 K was typically 28% from the one measured at finite temperature and usually too high, by half or more in all five with barriers under 5 meV per atom. At worst it was 6.6 times the measured one in SrBi₂Ta₂O₉ and 3.5 times in Sn₂P₂S₆, or 1.9 and 2.3 times other published values, which we took up only after seeing those misses. No measurement tests the barrier or the field."}, "notes": ["The polarisation is the change from the reference, a non-polar structure halfway to the reversed crystal, on the one branch that the Berry phase follows over 7 points of a path from there to the crystal, which are interpolated and not relaxed. It is the charge that this route carries, and one that moves other atoms, or turns whole molecules, can give another size or the opposite sign.", "The reference was relaxed with its symmetry held, and is given with its own axes, origin and order of sites.", "The reference is the top of the path. Another route could be easier.", "The ideal field comes from the path's steepest slope of the energy against the polarisation, with the whole crystal turning over at once. Real crystals switch at far lower fields, by moving the walls between domains, if they don't break down first.", "References were sought only in the crystal's primitive cell. An antipolar order that needs a larger cell wasn't tried, and could lie far lower, even below the crystal.", "The remaining notes are on the crystal's structure and ground state.", "In a wide-gap oxide of Ti, V, Nb, Ta, Mo or W, the gap in r²SCAN is typically 0 to 15% below the measured edge of absorption, by our tests."], "caution": "Some of these results are doubtful; see the notes after them.", "structure": {"cell": {"a": 3.947, "b": 14.639, "c": 5.682}, "sites": [["La", "4a", 0, 0.1702, 0], ["Nb", "4a", 0, 0.4148, 0.0497], ["O", "4a", 0, 0.0861, 0.5923], ["O", "4a", 0, 0.2998, 0.2585], ["O", "4a", 0, 0.3377, 0.7868], ["O", "4a", 0, 0.4682, 0.4037]], "relaxed_in": "r²SCAN", "starting_structure": "a calculated one from the Alexandria database"}, "values": {"spontaneous_polarisation_μC_per_cm2": 47.0, "switching_barrier_upper_bound_meV_per_atom": 40.9, "polar_well_depth_upper_bound_meV_per_atom": 40.9, "ideal_switching_field_upper_bound_MV_per_cm": 15.4, "its_components_along_the_axes_μC_per_cm2": {"c": -47.0}, "quanta_between_branches_μC_per_cm2": {"c": 55.5}, "shifts_along_the_polarisation_Å": {"La": 0.41, "Nb": 0.13, "O1": -0.11, "O2": 0.33, "O3": 0.24, "O4": -0.46}, "reference_band_gap_eV": 2.75, "reference_energy_above_the_crystal_meV_per_atom": 40.9, "reference_structure": {"space_group": "Cmcm", "cell": {"a": 3.985, "b": 15.318, "c": 5.6}, "sites": [["La", "4c", 0, 0.3168, 0.25], ["Nb", "4c", 0, 0.088, 0.25], ["O", "4a", 0, 0, 0], ["O", "4c", 0, 0.5958, 0.25], ["O", "8f", 0, 0.184, 0.0063]]}}, "ground_state": {"method": "r²SCAN", "program": "dft", "energy_above_hull_meV_per_atom": 33, "magnetic_order": "none"}, "notes_on_the_results": {"notes": ["The shifts of the crystal's sites run from the reference to the crystal, and are measured from the mean of the O atoms. The largest shift in any direction is 0.65 Å, of O.", "The path has a gap at every point that was calculated.", "Another reference, in space group Cmcm, lies 96.3 meV per atom above the crystal. Its unrelaxed path's barrier is 96.3 meV per atom. By that route the polarisation would be 8.4 μC/cm² along +c, since other atoms end in other places, and so more or less charge is carried across the crystal.", "The search went on to far references, which take a large shear, or a shift of over 1.2 Å for some atom or 0.56 Å as a root mean square. Their paths' values are printed only for comparison, since a real crystal may well not switch by so long a route.", "A far one, in space group C2/m, lies 298 meV per atom above the crystal. Its unrelaxed path's barrier is 624 meV per atom, and it carries 8.4 μC/cm².", "Of three far references that were found, DFT was given only the nearest two.", "The remaining notes are on the crystal's structure and ground state.", "The crystal lies 33 meV per atom above another structure of this formula, a measured one (COD 1525401) in space group C2/c."]}, "run_times": {"this_property": ["r²SCAN relaxation, 4 runs (12 atoms, 60 k-points): from 11 s (2 steps) to 35 s (17 steps) on 4 vCPUs (AMD EPYC), summing to 80 s.", "r²SCAN relaxation, 3 runs (12 atoms): from 7 s (63 k-points, 4 steps) to 14 s (60 k-points, 13 steps) on 16 vCPUs (AMD EPYC), summing to 31 s.", "r²SCAN single point, 4 runs: from 13 s to 19 s (both of those: 12 atoms, 240 k-points) on 4 vCPUs (AMD EPYC), summing to 61 s.", "r²SCAN single point with band energies, 9 runs: from 7 s (12 atoms, 60 k-points, bands at 7 k-points) to 16 s (12 atoms, 60 k-points, bands at 102 k-points) on 4 vCPUs (AMD EPYC), summing to 90 s.", "r²SCAN single point with Berry-phase polarisation, 14 runs (12 atoms): from 14 s (245 k-points) to 20 s (405 k-points) on 4 vCPUs (AMD EPYC), summing to 4.0 min.", "r²SCAN single point with Berry-phase polarisation, 10 runs (12 atoms, 405 k-points): 17 to 23 s each on 16 vCPUs (AMD EPYC), summing to 3.1 min.", "The learned potential PET-OMat, screening of polarisation-switching paths (12 atoms, 3 paths): 31 s on 4 vCPUs (AMD EPYC).", "Together these used 92 vCPU-minutes."]}}